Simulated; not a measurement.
{"formula": "SmMo6S8", "space_group": "R-3", "property": "relaxed structure and formation energy", "method": {"name": "r²SCAN", "program": "our DFT code", "known_error": "On compounds of trivalent lanthanides with 4f in the core in our tests, it missed measured volumes by 1.5% and five formation enthalpies by 0.1 eV per atom on average. Its competing phases and elements may have used any of our builds. Put on one zero, their energies agreed within 0.13 meV per atom in nine of ten, but about one magnetic run in fifty ended in another state."}, "notes": ["A learned potential took the relaxation's first steps, and DFT finished it. No distortion of lower symmetry was looked for, except any that an order of spins or orbitals brings, so the crystal may be unstable against one.", "The hull is built from a list of measured and predicted phases of these elements, in the same method. Most of those were relaxed by a learned potential and then loosely by DFT, which in a few left the potential's cell as it was.", "The states at the Fermi level are averaged over about 0.1 eV.", "A label such as S1 counts that element's sites, in the structure's order.", "Our list of phases has no other structure of this formula, so none was compared.", "Sm is calculated as trivalent, with its 4f electrons held in the core, so their moment and levels are left out. Its PAW file is pslibrary's, regenerated with an added f projector that was set by agreement with VASP.", "Holding 4f in the core leaves false steps in formation energy from one lanthanide to the next. The energy above the hull mostly cancels these steps. A frozen 4f shell overstates the lanthanides' contraction."], "structure": {"cell": {"a": 9.147, "c": 11.426}, "sites": [["Sm", "3a", 0, 0, 0], ["Mo", "18f", 0.0168, 0.1749, 0.4033], ["S", "6c", 0, 0, 0.2412], ["S", "18f", 0.0001, 0.6232, 0.7492]], "relaxed_in": "r²SCAN", "before_relaxation": {"source": "a calculated one from the Materials Project", "space_group": "R-3", "cell": {"a": 9.144, "c": 11.433}, "sites": [["Sm", "3a", 0, 0, 0], ["Mo", "18f", 0.0168, 0.1751, 0.4032], ["S", "6c", 0, 0, 0.2415], ["S", "18f", 0.0003, 0.6233, 0.7494]]}}, "values": {"formation_energy_eV_per_atom": -1.078, "energy_above_hull_meV_per_atom": 0, "band_gap_eV": 0.0, "states_at_fermi_level_per_eV_per_atom": 0.38, "unenhanced_sommerfeld_coefficient_mJ_per_K2_per_mol_of_atoms": 0.9, "density_g_per_cm3": 5.91, "volume_Å3_per_atom": 18.4, "magnetic_order_without_4f_moments": "none", "dimensions_of_bonding": 3, "is_polar": false, "nearest_neighbours_Å": {"Mo–S": 2.4, "Sm–S": 2.76}, "neighbours": {"Sm": "8 S (2 at 2.76 and 6 at 3.02 Å) [SmS₈ cube]", "Mo": "5 S at 2.40 to 2.60 Å and 5 Mo (2 at 2.65, 2 at 2.69 and 1 at 3.24 Å)", "S1": "3 Mo at 2.40 Å and 1 Sm at 2.76 Å", "S2": "4 Mo at 2.44 to 2.60 Å and 1 Sm at 3.02 Å"}, "lowest_mixture_of_other_formulas": [{"formula": "MoS2", "space_group": "P6_3/mmc", "share_of_atoms": 0.65, "formation_energy_eV_per_atom": -0.977, "structure_is_from": "the Materials Project"}, {"formula": "Mo", "share_of_atoms": 0.183}, {"formula": "Sm2S3", "space_group": "Pnma", "share_of_atoms": 0.167, "formation_energy_eV_per_atom": -2.403, "structure_is_from": "the Materials Project"}], "energy_above_that_mixture_meV_per_atom": -42}, "measured": ["Measured: band gap 0 eV (Chevrel phase, a metal, no gap)."], "notes_on_the_results": {"notes": ["Through its 8 S, Sm shares edges with 6 Mo, and corners with 18 Mo. Through its 5 S, Mo shares edges with 1 Sm and 5 Mo, and corners with 3 Sm and 4 Mo (Mo–S–Mo 123 to 133°).", "The formation energy is relative to rhombohedral Sm, bcc Mo and orthorhombic S₈.", "The relaxed crystal is itself among the listed phases, one from the Materials Project, and the Materials Project or the COD lists a sample in its space group.", "No lower state came from starting with parallel spins.", "Its Fermi level lies about 0.2 eV below a gap of about 1.0 eV, with 1 hole between them for every 15 atoms."]}, "run_times": {"relaxation_and_ground_state": ["Our DFT code, r²SCAN single point, 3 runs (15 atoms): from 5 s (112 k-points, light settings) to 33 s (112 k-points, spin-polarised, light settings) on 4 vCPUs, summing to 61 s.", "Our DFT code, r²SCAN single point, 2 runs (15 atoms): 7 s (432 k-points) and 9 s (112 k-points, spin-polarised, light settings) on 16 vCPUs.", "Our DFT code, r²SCAN relaxation (15 atoms, 128 k-points, 7 steps): 25 s on 4 vCPUs (Intel Xeon 6975P-C).", "Our DFT code, r²SCAN single point with band energies (15 atoms, 196 k-points, bands at 136 k-points): 57 s on 4 vCPUs (Intel Xeon Platinum 8375C).", "Together these used 14 vCPU-minutes."]}}